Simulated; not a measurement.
{"formula": "InSeCl", "space_group": "P2_1/c", "property": "electric field gradients and quadrupole couplings", "method": {"name": "r²SCAN+rVV10", "program": "dft", "known_error": "In our tests on 74 crystals, 83 quadrupole couplings of various elements lay typically 10% from the measured ones, and within 25% four times in five, though small ones can be far off."}, "notes": ["The gradients are for atoms at rest. Vzz is the tensor's principal value of largest size. A coupling is the size of eQVzz/h, for the isotope's tabulated quadrupole moment Q (Stone, IAEA, INDC(NDS)-0833, 2021).", "Spin–orbit coupling is left out, which can move the gradients at and beside In. In our tests it moved some heavy elements' by next to nothing, and Bi's in Bi₂Se₃ by over half.", "The remaining notes are on the crystal's structure and ground state.", "The gap in r²SCAN+rVV10 is typically 20 to 30% too narrow, by our tests."], "caution": "Some of these results are doubtful; see the notes after them.", "values": {"sites": {"In": {"Vzz_1e21_V_per_m2": -17.2, "asymmetry": 0.55, "isotope": "115In", "quadrupole_coupling_size_MHz": 321, "highest_NQR_line_MHz": 52.1}, "Se": {"Vzz_1e21_V_per_m2": -11.1, "asymmetry": 0.54}, "Cl": {"Vzz_1e21_V_per_m2": -3.87, "asymmetry": 0.94, "Vzz_axis": "at 77° to its shortest bond (to In)", "isotope": "35Cl", "quadrupole_coupling_size_MHz": 7.64, "highest_NQR_line_MHz": 4.34}}}, "structure": {"cell": {"a": 6.665, "b": 7.503, "c": 6.893, "beta": 112.88}, "sites": [["In", "4e", -0.0278, 0.1257, 0.2659], ["Se", "4e", 0.2496, 0.6199, 0.9823], ["Cl", "4e", 0.2456, 0.1232, 0.0096]], "relaxed_in": "r²SCAN+rVV10", "starting_structure": "a calculated one, made by putting other elements into a structure from the Materials Project or the Crystallography Open Database and relaxing it with the learned potential PET-OMat"}, "ground_state": {"method": "r²SCAN+rVV10", "program": "dft", "energy_above_hull_meV_per_atom": 0, "magnetic_order": "none"}, "notes_on_the_results": {"notes": ["By Löwdin's projections, Cl's p orbital along the axis of Vzz holds 1.86 electrons, and the two across it 1.78 each on average. These counts move charge from anions to cations, so they compare only between sites with like neighbours, and to about 0.03 electron. In our tests an imbalance of under 0.2 electron followed the gradient poorly.", "Where the asymmetry is near 1, Vzz's sign and axis say little.", "The remaining notes are on the crystal's structure and ground state.", "The crystal's relaxation moved far from the starting structure."]}, "run_times": {"this_property": ["r²SCAN+rVV10 single point with electric field gradients (12 atoms, 120 k-points): 9 s on 16 vCPUs (AMD EPYC).", "r²SCAN+rVV10 single point (12 atoms, 120 k-points): 8 s on 16 vCPUs (AMD EPYC).", "Together these used 4.5 vCPU-minutes."]}}